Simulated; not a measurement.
{"material": "amorphous SiO₂/largely crystalline HfO₂ with an oxide layer of 75% Ac and 25% Pb", "family": "dipole layers between amorphous silica and largely crystalline hafnia", "design": {"dopant": "Pb", "codopant": "Ac", "share": 75}, "added_cations_1e14_per_cm2": {"Ac": 5.44, "Pb": 1.81}, "method": "Learned potentials made this structure. NEP89 quenched the two films, and PET-MAD relaxed them, and then, with every mass set to 25 u, melted the middle of the stack at 5000 K, held it at 3200 K for 4.5 ps, cooled it to 1400 K in 9 ps and then to 100 K, and relaxed it. r²SCAN at 500 eV (PAW, Γ point, dipole correction) then relaxed it for up to 12 steps, towards 0.12 eV/Å. Atoms tagged 0 stayed where the potentials put them, and those tagged 2 moved as one body. The undoped stacks' and crystalline oxides' values were calculated beforehand in the DFT code, with the same PAW files. A threshold shift is the vacuum step of a blank, which is the same stack with a layer of HfO₂, less this stack's.", "check_against_measurements": "This method missed its check: for six elements, differences between mean shifts were 0.32 V off, where 0.25 was allowed and predicting no change gives 0.44. That supports a large change's direction, and not its size. The other quantities are unchecked. No measured shift was compared for Ac. No measured shift was compared for Pb.", "limits": "There is no silicon channel, gate metal or fixed charge, and the layer was put at the interface by hand. The potentials have no explicit long-range electrostatics. PET-MAD's energies favour large dipoles more than r²SCAN's do, so it probably exaggerates differences between layers. The slab's free faces can set its gap. The melt's height is fixed by an assumed volume for each oxide, which the added thickness mostly repeats.", "note": "This is one small glass. Its step scatters from glass to glass by 0.6 to 1.2 V, depending on the layer, so only the mean of many is a prediction. A state's shares are as the DFT code divides it among the atoms, and another division would give other shares.", "zero_of_the_shifts": "The blank only adds HfO₂ to HfO₂, which should shift nothing, yet its vacuum step lies 0.26 ± 0.05 V from that of the stack with no layer, for an unknown cause. So the zero of these shifts is unsure by about that much, and those from the blank were mostly more negative than the measured ones.", "threshold_shift_of_all_cells_V": {"mean": -0.815, "standard_error": 0.072, "cells": 127, "mean_from_the_stack_with_no_layer": -0.549}, "r2SCAN": {"vacuum_step_hafnia_less_silica_eV": -0.562, "slab_gap_eV": 4.045, "highest_filled_state_shares": {"O": 0.95, "Si": 0.0, "Hf": 0.05, "Ac": 0.0, "Pb": 0.0}, "lowest_empty_state_shares": {"O": 0.4, "Si": 0.0, "Hf": 0.06, "Ac": 0.02, "Pb": 0.52}, "threshold_shift_V": -1.128, "largest_force_left_eV_per_angstrom": 0.096, "dopants": {"Ac": {"effective_coordination_number": 5.65, "oxygen_bond_angstrom": 2.532, "share_of_its_oxygens_on_Si": 0.4, "share_of_its_oxygens_on_Hf": 0.67}, "Pb": {"effective_coordination_number": 3.53, "oxygen_bond_angstrom": 2.397, "share_of_its_oxygens_on_Si": 0.62, "share_of_its_oxygens_on_Hf": 0.62}}, "Si_O_Si_bridges": 42, "oxygens_on_one_Si": 12, "O_O_bonds": 0}, "structure_from_the_learned_potentials": {"cell_angstrom": [10.5, 10.5, 30.0], "elements": "O O O O O O O O O Si O O Si Si O Si Si Si O O O O O O O Si O O O O O Si O O O O O O O O O O Si Si Si O Si O O O Si O O O Si Si O O Si Si Si O Si O Si Si O O Si O Si Si O Hf O O O O O O O Hf Hf O O O Hf Hf O Hf O O O Hf Hf O Hf O O O Hf O O O O O O Hf O O O O Hf O O Hf O Hf Hf O O O O Hf O Hf O O O O O Hf O Hf Hf O Hf Hf O Hf O Hf O O O O O Ac O O O O O O Ac Ac O Pb O Pb Ac Ac Ac", "tags": "1001000100101011101011011101100011011110001100100000001011101111101100002221211212211121211222111111121212112122211111221221121112222212212221221111111111111111111", "positions_angstrom": [[2.764, 1.866, 10.745], [7.977, 2.748, 6.988], [0.426, 9.484, 7.571], [3.188, 0.324, 12.817], [2.584, 2.646, 5.861], [4.185, 0.449, 6.322], [9.515, 9.741, 5.384], [1.726, 5.591, 10.091], [2.039, 4.202, 7.887], [7.746, 1.691, 8.184], [0.752, 9.715, 12.245], [6.371, 1.012, 7.727], [2.207, 0.782, 9.591], [0.568, 9.525, 5.944], [10.016, 5.257, 15.309], [5.259, 4.955, 9.748], [1.612, 5.876, 11.694], [9.56, 9.828, 8.358], [4.776, 0.973, 9.45], [1.297, 8.131, 5.447], [8.57, 6.105, 10.305], [2.957, 9.837, 9.766], [8.597, 4.931, 5.747], [8.523, 7.989, 12.402], [7.261, 2.099, 9.736], [4.779, 3.527, 14.002], [0.085, 3.268, 6.359], [8.8, 5.468, 12.864], [5.408, 5.926, 11.032], [8.351, 9.051, 7.603], [9.152, 0.88, 8.188], [5.559, 10.349, 6.98], [4.206, 3.634, 15.515], [0.266, 6.842, 11.83], [2.138, 6.81, 7.622], [0.658, 0.755, 10.142], [9.632, 9.295, 9.907], [5.365, 1.503, 11.776], [3.619, 2.898, 13.049], [9.245, 4.48, 8.331], [2.243, 1.184, 8.013], [7.773, 6.522, 7.698], [9.111, 6.638, 11.756], [4.655, 6.345, 12.414], [9.147, 3.828, 6.822], [1.614, 5.299, 5.564], [3.718, 1.645, 12.045], [8.038, 7.598, 5.361], [1.598, 0.23, 5.611], [6.657, 4.666, 8.958], [1.607, 3.85, 6.369], [4.051, 5.562, 8.881], [10.165, 6.702, 6.727], [6.602, 9.758, 5.84], [5.696, 2.029, 10.223], [1.216, 6.734, 6.287], [1.663, 9.695, 14.67], [5.396, 7.539, 13.166], [4.608, 9.835, 9.631], [2.69, 1.112, 6.444], [8.849, 4.704, 14.306], [3.027, 6.558, 12.202], [10.187, 10.287, 11.095], [5.391, 9.254, 10.866], [1.658, 0.086, 13.362], [8.066, 5.465, 8.878], [4.938, 3.452, 10.244], [9.009, 0.527, 11.869], [8.619, 6.443, 6.325], [5.19, 9.317, 8.212], [2.451, 5.576, 8.635], [8.099, 9.102, 5.991], [5.536, 3.96, 22.822], [4.067, 7.461, 24.209], [2.771, 2.214, 24.584], [6.674, 5.692, 20.915], [5.213, 9.21, 24.634], [0.63, 7.385, 18.572], [7.474, 4.846, 15.113], [8.066, 3.962, 22.632], [1.599, 2.865, 19.411], [6.653, 5.71, 23.112], [1.402, 2.213, 23.109], [6.437, 9.127, 21.044], [3.747, 6.427, 19.17], [5.849, 5.008, 17.126], [1.404, 9.212, 23.107], [5.62, 5.468, 19.022], [10.464, 2.21, 24.636], [2.486, 4.639, 19.651], [6.593, 7.292, 18.748], [2.772, 9.215, 24.581], [2.77, 5.716, 24.583], [4.066, 0.46, 24.212], [8.347, 4.252, 20.449], [6.636, 9.23, 15.144], [5.659, 2.112, 19.463], [7.021, 0.515, 19.146], [1.091, 7.013, 16.106], [4.122, 0.851, 19.65], [6.446, 3.24, 16.242], [2.816, 7.462, 22.624], [1.886, 5.135, 17.777], [5.211, 5.71, 24.634], [0.616, 2.518, 16.511], [8.021, 5.713, 24.588], [6.936, 2.163, 21.045], [8.491, 0.646, 20.419], [0.286, 3.963, 22.822], [8.799, 7.542, 16.634], [0.287, 7.463, 22.821], [10.465, 9.212, 24.634], [9.317, 7.462, 24.214], [6.983, 3.827, 19.062], [9.429, 2.544, 20.404], [10.055, 6.191, 17.275], [3.703, 6.682, 16.035], [0.252, 7.566, 20.498], [4.065, 3.96, 24.212], [8.067, 0.462, 22.63], [9.433, 10.34, 15.271], [8.023, 2.214, 24.589], [8.068, 7.461, 22.63], [2.626, 7.251, 17.555], [9.155, 6.182, 20.41], [6.654, 2.212, 23.114], [5.52, 1.892, 17.409], [8.204, 2.153, 16.303], [4.378, 3.856, 19.638], [2.816, 0.462, 22.626], [5.538, 0.462, 22.822], [9.319, 0.46, 24.213], [0.288, 0.462, 22.818], [1.402, 5.714, 23.108], [9.874, 1.754, 15.191], [5.213, 2.211, 24.639], [6.654, 9.212, 23.112], [10.406, 2.601, 18.477], [5.54, 7.461, 22.821], [9.316, 3.961, 24.216], [8.022, 9.214, 24.587], [7.574, 7.605, 20.464], [2.814, 3.962, 22.628], [10.464, 5.712, 24.637], [0.865, 1.52, 13.573], [1.326, 4.635, 12.681], [9.119, 8.964, 20.325], [3.914, 9.124, 20.555], [9.561, 4.465, 18.405], [9.641, 0.737, 18.646], [9.269, 3.185, 13.87], [1.5, 9.025, 20.982], [1.41, 5.829, 20.904], [3.275, 9.052, 18.142], [6.036, 6.906, 15.506], [2.086, 4.739, 15.291], [6.114, 2.68, 14.275], [10.392, 2.894, 11.827], [4.886, 5.081, 13.472], [3.237, 0.78, 17.594], [6.738, 9.664, 12.73], [7.813, 10.026, 17.052], [10.298, 8.27, 14.455]]}, "structure_after_r2SCAN": {"cell_angstrom": [10.5, 10.5, 30.0], "elements": "O O O O O O O O O Si O O Si Si O Si Si Si O O O O O O O Si O O O O O Si O O O O O O O O O O Si Si Si O Si O O O Si O O O Si Si O O Si Si Si O Si O Si Si O O Si O Si Si O Hf O O O O O O O Hf Hf O O O Hf Hf O Hf O O O Hf Hf O Hf O O O Hf O O O O O O Hf O O O O Hf O O Hf O Hf Hf O O O O Hf O Hf O O O O O Hf O Hf Hf O Hf Hf O Hf O Hf O O O O O Ac O O O O O O Ac Ac O Pb O Pb Ac Ac Ac", "tags": "1001000100101011101011011101100011011110001100100000001011101111101100002221211212211121211222111111121212112122211111221221121112222212212221221111111111111111111", "positions_angstrom": [[2.728, 1.817, 10.69], [7.977, 2.748, 6.988], [0.426, 9.484, 7.571], [3.164, 0.37, 12.831], [2.584, 2.646, 5.861], [4.185, 0.449, 6.322], [9.515, 9.741, 5.384], [1.681, 5.581, 10.051], [2.039, 4.202, 7.887], [7.746, 1.691, 8.184], [0.744, 9.762, 12.219], [6.371, 1.012, 7.727], [2.179, 0.736, 9.566], [0.568, 9.525, 5.944], [9.944, 5.028, 15.307], [5.251, 4.932, 9.744], [1.591, 5.923, 11.644], [9.56, 9.828, 8.358], [4.748, 0.94, 9.418], [1.297, 8.131, 5.447], [8.564, 6.116, 10.283], [2.922, 9.791, 9.718], [8.597, 4.931, 5.747], [8.52, 8.034, 12.333], [7.244, 2.088, 9.723], [4.684, 3.562, 13.875], [0.085, 3.268, 6.359], [8.85, 5.516, 12.835], [5.403, 5.853, 11.056], [8.351, 9.051, 7.603], [9.152, 0.88, 8.188], [5.559, 10.349, 6.98], [4.068, 3.472, 15.359], [0.261, 6.906, 11.75], [2.138, 6.81, 7.622], [0.628, 0.716, 10.062], [9.619, 9.271, 9.892], [5.332, 1.468, 11.722], [3.58, 2.986, 12.836], [9.245, 4.48, 8.331], [2.243, 1.184, 8.013], [7.773, 6.522, 7.698], [9.113, 6.681, 11.715], [4.604, 6.388, 12.376], [9.147, 3.828, 6.822], [1.614, 5.299, 5.564], [3.687, 1.641, 11.986], [8.038, 7.598, 5.361], [1.598, 0.23, 5.611], [6.657, 4.666, 8.958], [1.607, 3.85, 6.369], [4.051, 5.562, 8.881], [10.165, 6.702, 6.727], [6.602, 9.758, 5.84], [5.671, 1.999, 10.184], [1.216, 6.734, 6.287], [1.631, 9.753, 14.669], [5.357, 7.586, 13.094], [4.571, 9.807, 9.619], [2.69, 1.112, 6.444], [8.782, 4.665, 14.225], [3.002, 6.642, 12.074], [10.174, 10.29, 11.063], [5.338, 9.203, 10.836], [1.623, 0.136, 13.357], [8.066, 5.465, 8.878], [4.906, 3.412, 10.154], [9.01, 0.592, 11.784], [8.619, 6.443, 6.325], [5.19, 9.317, 8.212], [2.451, 5.576, 8.635], [8.099, 9.102, 5.991], [5.148, 4.127, 22.48], [3.678, 7.628, 23.867], [2.382, 2.381, 24.242], [6.341, 5.812, 20.571], [4.825, 9.377, 24.293], [0.426, 7.517, 18.317], [7.399, 4.903, 14.987], [7.677, 4.129, 22.29], [1.282, 2.96, 19.626], [6.264, 5.877, 22.771], [1.014, 2.381, 22.767], [6.063, 9.244, 20.71], [3.468, 6.496, 19.05], [5.59, 5.006, 16.862], [1.015, 9.379, 22.765], [5.291, 5.522, 18.729], [10.076, 2.377, 24.294], [2.222, 4.698, 19.618], [6.243, 7.382, 18.356], [2.383, 9.382, 24.24], [2.381, 5.884, 24.241], [3.678, 0.628, 23.87], [8.046, 4.361, 20.097], [6.516, 9.339, 15.064], [5.358, 2.174, 19.105], [6.773, 0.616, 18.887], [0.947, 6.929, 15.928], [3.78, 0.983, 19.176], [6.364, 3.29, 16.068], [2.428, 7.629, 22.283], [1.548, 5.126, 17.753], [4.823, 5.877, 24.293], [0.582, 2.429, 16.519], [7.632, 5.88, 24.246], [6.555, 2.304, 20.736], [8.185, 0.775, 20.188], [-0.102, 4.13, 22.481], [8.69, 7.467, 16.407], [-0.101, 7.63, 22.48], [10.076, 9.379, 24.293], [8.929, 7.629, 23.873], [6.712, 3.891, 18.721], [9.087, 2.642, 20.231], [9.917, 6.123, 17.152], [3.553, 6.616, 15.991], [-0.114, 7.73, 20.181], [3.677, 4.127, 23.871], [7.678, 0.629, 22.288], [9.364, 10.408, 15.142], [7.634, 2.381, 24.248], [7.679, 7.628, 22.288], [2.415, 7.274, 17.408], [8.795, 6.348, 19.971], [6.265, 2.38, 22.773], [5.396, 1.875, 17.089], [8.142, 2.223, 16.192], [4.104, 3.915, 19.35], [2.428, 0.63, 22.284], [5.15, 0.63, 22.481], [8.93, 0.628, 23.871], [-0.101, 0.629, 22.477], [1.013, 5.881, 22.767], [9.806, 1.798, 15.139], [4.824, 2.378, 24.297], [6.266, 9.379, 22.77], [10.273, 2.63, 18.429], [5.152, 7.628, 22.48], [8.928, 4.128, 23.874], [7.634, 9.382, 24.246], [7.184, 7.73, 20.088], [2.425, 4.13, 22.286], [10.075, 5.88, 24.295], [0.85, 1.585, 13.539], [1.299, 4.7, 12.643], [8.728, 9.074, 19.951], [3.531, 9.358, 20.241], [9.323, 4.432, 18.273], [9.476, 0.801, 18.544], [9.133, 3.142, 13.726], [1.084, 9.221, 20.667], [1.018, 5.994, 20.637], [3.057, 9.098, 17.815], [5.944, 6.988, 15.455], [2.018, 4.705, 15.203], [6.08, 2.805, 14.066], [10.356, 2.896, 11.779], [4.697, 5.165, 13.495], [3.19, 0.717, 16.966], [6.7, 9.735, 12.694], [7.762, 10.033, 16.951], [10.23, 8.29, 14.381]]}, "run_times": ["melt and quench of 2 cells with the learned potential PET-MAD, 64 runs (163 atoms): 2,033 to 6,212 s each on 4 vCPUs (AMD EPYC, Intel Xeon).", "r²SCAN relaxation, 128 runs (163 atoms): 341 to 1,994 s each on 16 vCPUs (AMD EPYC, Intel Xeon).", "HSE06 single point, 4 runs (163 atoms): 802 to 1,280 s each on 16 vCPUs (AMD EPYC, Intel Xeon)."]}